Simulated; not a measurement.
{"formula": "ScZrIrPt", "space_group": "F-43m", "property": "plasma frequency and Fermi velocity", "method": {"name": "r²SCAN", "program": "The DFT code and BoltzTraP2 26.3.1", "known_error": "In our tests on 28 metals, its plasma frequencies missed the measured ones by 13% in the median and were mostly too high, most of all in the magnets Fe and FeSn, at 1.7 and 2.6 times the measured."}, "notes": ["BoltzTraP2 interpolated the bands from 104 irreducible k-points. The sums over the Fermi surface are at 300 K, without spin–orbit coupling. The plasma frequency is Drude's, unscreened. All electrons are taken to have one mean free path λ, which isn't calculated. Correlations that make electrons heavier are left out."], "values": {"plasma_frequency_eV": 5.96, "rms_fermi_velocity_1e5_m_per_s": 5.88, "resistivity_times_mean_free_path_1e-16_ohm_m2": 8.52}, "structure": {"cell": {"a": 6.577}, "sites": [["Sc", "4a", 0, 0, 0], ["Zr", "4b", 0.5, 0.5, 0.5], ["Ir", "4c", 0.25, 0.25, 0.25], ["Pt", "4d", 0.75, 0.75, 0.75]], "relaxed_in": "r²SCAN", "starting_structure": "a calculated one from the Alexandria database"}, "ground_state": {"method": "r²SCAN", "program": "dft", "energy_above_hull_meV_per_atom": 112, "magnetic_order": "none"}, "notes_on_the_results": {"notes": ["On their own k-mesh, these sums have 0.70 states per eV and atom at the Fermi level."]}, "run_times": {"this_property": ["r²SCAN single point with band energies, 3 runs (4 atoms, 9×9×9 k-mesh): from 8 s (bands at 45 k-points) to 16 s (bands at 320 k-points) on 4 vCPUs, summing to 34 s.", "BoltzTraP2, band interpolation and Boltzmann transport, 2 runs (4 atoms, 4 bands): 13 s (45 irreducible k-points) and 13 s (104 irreducible k-points) on 4 vCPUs (Intel Xeon).", "Together these used 4.0 vCPU-minutes."]}}